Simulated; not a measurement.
{"formula": "YInS2", "space_group": "R3m", "property": "refractive index and optical absorption", "method": {"name": "r²SCAN+rVV10 by independent particles, moved to HSE06's gap, without excitons, local fields, phonons or spin–orbit coupling", "program": "dft", "known_error": "In our tests on 54 crystals with direct gaps over 1.2 eV, it missed the refractive index measured below the gap by 3% on average, while Abbe numbers were about a quarter too high, and absorption near the edge was often only half the measured."}, "notes": ["The onsets share the error of HSE06's gap. In our tests on 150 semiconductors to which it gave 1 to 4 eV, HSE06 missed the measured gap by 0.3 eV on average, and was up to about 1 eV too narrow in ionic ones.", "Coordinates of k are in the reciprocal axes of the conventional cell."], "caution": "The crystal's structure or ground state is in some doubt; see the notes after the results.", "structure": {"cell": {"a": 3.946, "c": 22.658}, "sites": [["Y", "3a", 0, 0, 0], ["In", "3a", 0, 0, 0.1708], ["S", "3a", 0, 0, 0.3986], ["S", "3a", 0, 0, 0.5976]], "relaxed_in": "r²SCAN+rVV10", "starting_structure": "a calculated one from the Alexandria database"}, "values": {"refractive_index_at_long_wavelengths": 2.77, "electronic_permittivity": 7.7, "refractive_index_at_589_nm": 3.16, "refractive_index_at_589_nm_by_polarisation": {"across c": 3.11, "along c": 3.26}, "birefringence_at_long_wavelengths": 0.125, "birefringence_at_589_nm": 0.155, "abbe_number": null, "onset_of_direct_absorption_at_1_per_μm_eV": 2.53, "onset_above_band_gap_eV": 1.06, "onset_of_direct_absorption_at_10_per_μm_eV": 2.59, "direct_absorption_at_589_nm_per_μm": 0, "efficiency_of_an_ideal_solar_cell_0.5_μm_thick_by_direct_absorption_percent": 6.0}, "ground_state": {"method": "r²SCAN+rVV10", "program": "dft", "energy_above_hull_meV_per_atom": 84, "magnetic_order": "none"}, "notes_on_the_results": {"notes": ["Every transition is moved up by 0.43 eV, which makes the least direct gap 2.53 eV, as in HSE06. The band gap in HSE06 is 1.47 eV, and without phonons nothing is absorbed between the two.", "The transition across r²SCAN+rVV10's least direct gap, at the zone-boundary point k = (0, 0.5, 1), is allowed: its Kane energy 2|p|²/m is 3.36 eV, as a mean over polarisations (2.3 across c and 5.4 along c).", "Up to 10 eV, the mean ε₂, smoothed, has peaks of 8.0 at 3.1 eV and 16 at 4.5 eV.", "The mean index rises by 0.8051 from 656 to 486 nm, for an Abbe number of 2.7, which doesn't count, since the crystal absorbs at or near those wavelengths.", "Sunlight (AM1.5G) offers 30.0 mA/cm² above the band gap of 1.47 eV, of which a film 500 nm thick on a mirror, with no reflection at its front, absorbs 5.8 by direct transitions. With only the radiative loss of a perfect absorber with that gap, a film's efficiency would be 6.0%. With so indirect a gap a real film also absorbs with a phonon's help, as silicon does, and could be far more efficient.", "The remaining notes are on the crystal's structure and ground state.", "Another structure of this formula, one built by analogy with a form of TlYS₂, in space group R-3m, lies 19 meV per atom below the crystal.", "At its size, the gap in r²SCAN+rVV10 is typically 20 to 40% too narrow, by our tests, and can be under half the real one."]}, "run_times": {"this_property": ["HSE06 single point with band energies (4 atoms, 196 k-points, bands at 3 k-points): 15 s on 16 vCPUs (AMD EPYC).", "r²SCAN+rVV10 single point with independent-particle optics, 2 runs (4 atoms, 196 k-points): 12 s (1 k-point for the optics, 13 empty bands) and 68 s (25 empty bands) on 4 vCPUs (AMD EPYC).", "Together these used 9.3 vCPU-minutes."]}}